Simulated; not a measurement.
{"formula": "Y5PdSe4", "space_group": "C2/m", "property": "optical response and colour of a metal", "method": {"name": "r²SCAN", "program": "dft", "known_error": "In our tests on 21 metals, its reflectance near 633 nm missed the measured one by 4 percentage points in the median, but by 19 to 28 in copper, TiN and AuAl₂, and in an earlier test by 38 in VN."}, "notes": ["The spectrum is that of independent particles, without local fields or spin–orbit coupling. The free electrons' damping isn't calculated, but taken as 0.1 eV. The transitions between bands are smeared by 0.1 eV, and their lifetimes, which would smooth peaks and dips, are left out.", "A reflectance is a flat surface's at normal incidence, and the colour is that of its mirror reflection in daylight. They and ε are means over polarisations. The film is free-standing and has that mean ε, and the sunlight is AM1.5G. The sphere is far smaller than the wavelength, and a value for a range is a mean over photon energy. The dip is the lowest clear local minimum from 390 to 750 nm, and its place is only rough.", "The lowest plasmon is taken as the first energy at which ε₁ rises through zero with an ε₂ under 2, or under 5 if that zero is sharp. The strongest peak of energy loss can lie far higher. Over 8 eV ε₁ often grazes zero, so the plasmon can be many eV wide, and another zero could have counted. Its energy hasn't been tested against measurement."], "structure": {"cell": {"a": 13.757, "b": 4.018, "c": 10.121, "beta": 119.97}, "sites": [["Y", "2a", 0, 0, 0], ["Y", "4i", 0.1957, 0, 0.7922], ["Y", "4i", 0.407, 0, 0.5958], ["Pd", "2c", 0, 0, 0.5], ["Se", "4i", 0.1963, 0, 0.2993], ["Se", "4i", 0.3957, 0, 0.0912]], "relaxed_in": "r²SCAN", "starting_structure": "a calculated one from the Alexandria database"}, "values": {"unscreened_plasma_energy_of_free_electrons_eV": 2.51, "least_unscreened_plasma_energy_over_polarisations_eV": 1.78, "polarisation_of_plasmon_and_onset": "in the direction in which the crystal conducts best", "lowest_plasmon_eV": 12.52, "interband_onset_eV": null, "reflectance_percent": {"450 nm": 22, "550 nm": 31, "633 nm": 49, "650 nm": 51}, "permittivity_at_633_nm": {"ε1": -3.3, "ε2": 6.7}, "dip_in_reflectance": {"wavelength_nm": 400, "reflectance_percent": 17}, "interband_ε2": {"0.5 eV": 60, "0.75 eV": 41, "1 eV": 27, "1.25 eV": 16, "1.5 eV": 12, "2 eV": 6.1, "3 eV": 3.5, "5 eV": 6.6}, "plasmonic_quality_−ε1/ε2_at_633_nm": 0.49, "colour_CIELAB": {"L*": 65, "a*": 12, "b*": 19, "C*": 22}, "sunlight_absorbed_by_an_opaque_piece_percent": 51, "daylight_through_a_10_nm_film_percent": 61, "width_of_hyperbolic_range_eV": 0.0, "absorption_of_a_small_sphere_in_water_um2_per_um3": {"400 to 700 nm": 29, "700 to 1350 nm": 10}, "mean_interband_ε2_from_800_to_2500_nm": 28}, "ground_state": {"method": "r²SCAN", "program": "dft", "energy_above_hull_meV_per_atom": 16, "magnetic_order": "none"}, "notes_on_the_results": {"notes": ["The free electrons' plasma energy is 2.51 eV (2.9 at 27° from a, 2.8 along b and 1.8 at 57° from c). The plasmon is given for light polarised in the direction in which the crystal conducts best. That polarisation's ε₁ first rises through zero at 2.31 eV, but with an ε₂ of 4.0 that is too damped to count as a plasmon. With such a loss a zero counts only if its width is under a fifth of its energy, and this one's width is 1.04 eV. The lowest zero that is sharp, or has little loss, is the plasmon at 12.52 eV.", "Up to 8 eV, the mean ε₂ of the transitions between bands has a local peak of 8.1 at 6.1 eV. For light polarised in the direction in which the crystal conducts best, the ε₂ of the transitions between bands is already over 1 at 0.3 eV, the lowest energy that is looked at, so no onset is given. A clear window, in which it stays under 1 just above the plasmon, is looked for only where the plasmon lies under 5 eV.", "At 633 nm, depending on the polarisation, the reflectance runs from 44 to 51%, a contrast of 7 points.", "Between 0.5 and 5 eV, a small sphere of it in water absorbs with its most prominent peak at 2.12 eV, where its cross-section for each volume is 39 μm² per μm³ and ε is −1.9 + 4.5i for the polarisation that absorbs most. The sphere's plasmon needs ε₁ near −3.5 and a small ε₂.", "From 0.3 eV, the lowest energy that is looked at, to 0.88 eV, ε₁ is negative for one polarisation and positive for another, and that is the widest of several such stretches. But to count as hyperbolic it has to be larger in size than ε₂ in both, and no such range is 0.05 eV wide. Within that stretch it comes nearest at 0.60 eV, where ε is −27 + 55i along b and 16 + 44i at 51° from c."]}, "run_times": {"this_property": ["r²SCAN single point with independent-particle optics (10 atoms, 288 k-points, 167 bands, k·p interpolation between the k-points): 71 s on 16 vCPUs (AMD EPYC)."]}}